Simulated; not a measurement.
{"property": "charge levels of a point defect", "host": "3C-SiC", "formula": "SiC", "space_group": "F-43m", "defect": "B on a site of C", "symbol": "B_C", "method": "The defects' values and the gaps are calculated by DFT, and not measured. The main ones are the hybrid HSE06's, with r²SCAN's beside them where those were obtained. The program is the DFT code, a plane-wave PAW code, at 420 eV, with one mean-value k-point in each supercell. In every functional the cell is held at r²SCAN's lattice, and the host's sites and the distances between them are r²SCAN's. At each charge r²SCAN relaxed many starts in the small cell (sites, bonds made or broken, spins and random moves), and the best of those in the main cell. HSE06 then relaxed the best few at the charges that might be stable, with further starts where a carrier might settle on one atom. In the main cell the lowest states' energies add r²SCAN's change from that k-point to a 2×2×2 mesh. Charged cells have Kumagai and Oba's correction (Phys. Rev. B 89, 195205), by our own code, with the static permittivity. Band edges are the perfect crystal's in the same functional, a hybrid's from a coarse mesh plus r²SCAN's change to a fine one, and they aren't shifted to the measured gap. As a check of the size, r²SCAN's lowest structures were relaxed again in the large cell. There is no spin–orbit coupling, dispersion term or vibrational energy. Each run's spin is collinear and fixed. Open shells with no net spin were tried only on dangling bonds in a covalent crystal, or where some moments had turned over by themselves. Holes on separate anions were mostly tried only with parallel spins, so their net spin is undecided.", "known_error": "Against 60 measured levels of pairs, most of them in Si and none a deep one in an oxide, this method's HSE06 missed by 0.09 eV on average and by at most 0.42, so close levels or spins may be in the wrong order, and 14 of the 60 came out metastable or at or beyond a band's edge. Against 18 measured binding energies HSE06 missed by 0.21 eV on average and by at most 0.74, nearly always binding too strongly. Other functionals' values weren't checked against measurements. Levels in wide-gap oxides and nitrides are probably less sure, since they move with the share of exact exchange. The large cell moved about 95% of r²SCAN's levels and bindings by 0.09 eV or less, though it tends to move a layered host's further. Searching 61 defects again, with three times the random moves, found a lower state in HSE06 for 5 of them, by 0.2 to 0.5 eV, and at 7 of 183 stable charges.", "definitions": "Each charge has the lowest sites, shape and spin that were found for it, so a level may join states on unlike sites. Levels are thermodynamic. Stable charges, structures and unlabelled values are HSE06's. A level at or just beyond an edge is of a localised state, and may lie inside the real gap, above all where HSE06's is too narrow. Another functional's values are for the same charges, from its own valence band, and may lie outside its own gap. They're left out where no such state was obtained in it, or its lowest isn't counted. A state isn't counted if a carrier has over 30% of its weight spread on the far half of the atoms, so shallow, hydrogen-like levels are missing, and such a donor or acceptor shows as charged across the gap. Nor is one in which the host breaks down at an extreme charge, by joining its anions with more holes than the parts bring or by further atoms leaving their sites, though most that have a milder charge's shape do count, as do most pairs with v_O at +2. Such states weren't searched in full. A state's energy is its cell's less the perfect cell's, with its electrons exchanged at the valence band's top and no reservoir for its atoms. Its nearest atoms are in Å from its middle. An atom's moment is the spin in its share of the cell, which can be a neighbour's dangling bond's. A small v is a vacancy.", "notes_with_values_in_HSE06_unless_they_name_another_method": [], "band_gap_eV": {"HSE06": 2.23, "r2SCAN": 1.71}, "stable_charges_in_HSE06": [1, 0, -1], "charge_transition_levels": [{"transition": "(+1/0)", "above_valence_band_eV": {"HSE06": 0.17, "r2SCAN": -0.01, "r2SCAN_in_the_large_cell": 0.03}, "below_conduction_band_in_HSE06_eV": 2.06}, {"transition": "(0/-1)", "above_valence_band_eV": {"HSE06": 0.67, "r2SCAN": 0.41, "r2SCAN_in_the_large_cell": 0.43}, "below_conduction_band_in_HSE06_eV": 1.56}], "states": [{"method": "HSE06, with r²SCAN's change to the finer mesh in its energy", "charge": 3, "stable_for_fermi_levels_eV": null, "net_spin_μB": 0, "structure": "One B lies on a 4-fold site of C, with 4 Si at 1.92 to 2.07 Å.", "energy_eV": {"HSE06": 98.445}, "of_which_Kumagai_Oba_correction_eV": 1.0}, {"method": "HSE06", "charge": 2, "stable_for_fermi_levels_eV": null, "net_spin_μB": 1, "structure": "One B lies on a 4-fold site of C, with 4 Si at 1.93 to 2.10 Å. Its largest moments, in μB, are 0.41 on B.", "energy_eV": {"HSE06": 97.739}, "of_which_Kumagai_Oba_correction_eV": 0.47}, {"method": "HSE06, with r²SCAN's change to the finer mesh in its energy", "charge": 1, "stable_for_fermi_levels_eV": [0.0, 0.17], "net_spin_μB": 2, "structure": "One B lies on a 4-fold site of C, with 4 Si at 1.93 to 2.02 Å. Its largest moments, in μB, are 0.64 on B, 0.10 on Si, 0.10 on Si and 0.10 on Si.", "energy_eV": {"HSE06": 97.496}, "of_which_Kumagai_Oba_correction_eV": 0.125, "nearest_atoms": ["B 0.00 0.00 0.00", "Si 1.11 1.11 -1.11", "Si -1.20 1.09 1.20", "Si -1.20 -1.20 -1.09", "Si 1.09 -1.20 1.20"], "next_state_found": {"method": "HSE06, with r²SCAN's change to the finer mesh in its energy", "higher_by_eV": {"HSE06": 0.1}, "net_spin_μB": 0, "structure": "One B lies on a 4-fold site of C, with 4 Si at 1.93 to 2.22 Å."}}, {"method": "HSE06, with r²SCAN's change to the finer mesh in its energy", "charge": 0, "stable_for_fermi_levels_eV": [0.17, 0.67], "net_spin_μB": 1, "structure": "One B lies on a 4-fold site of C, with 4 Si at 1.93 to 2.02 Å. Its largest moments, in μB, are 0.34 on B and 0.13 on Si.", "energy_eV": {"HSE06": 97.666}, "of_which_Kumagai_Oba_correction_eV": 0, "nearest_atoms": ["B 0.00 0.00 0.00", "Si 1.08 1.16 -1.09", "Si 1.07 -1.08 1.20", "Si -1.21 -1.07 -1.08", "Si -1.19 1.14 1.18"]}, {"method": "HSE06, with r²SCAN's change to the finer mesh in its energy", "charge": -1, "stable_for_fermi_levels_eV": [0.67, 2.23], "net_spin_μB": 0, "structure": "One B lies on a 4-fold site of C, with 4 Si at 1.91 Å.", "energy_eV": {"HSE06": 98.334}, "of_which_Kumagai_Oba_correction_eV": 0.154, "nearest_atoms": ["B 0.00 0.00 0.00", "Si -1.10 -1.10 -1.10", "Si 1.10 -1.10 1.10", "Si -1.10 1.10 1.10", "Si 1.10 1.10 -1.10"]}], "search": {"charges_tried": [-3, -2, -1, 0, 1, 2, 3, 4, 5], "r2SCAN_relaxations_in_the_small_cell": 416, "r2SCAN_relaxations_in_the_main_cell": 19, "HSE06_relaxations": 7}, "host_crystal": {"lattice": "relaxed in r²SCAN", "primitive_cell_Å": ["2.1781 -2.1781 0.0000", "-2.1781 0.0000 -2.1781", "2.1781 2.1781 0.0000"], "atoms_Å": ["Si 0.0000 0.0000 0.0000", "C 1.0891 -1.0891 -1.0891"], "static_permittivity_in_r2SCAN_xx_yy_zz": [9.8, 9.8, 9.8], "supercells": {"small": {"atoms": 90, "nearest_image_Å": 10.2}, "main": {"atoms": 216, "nearest_image_Å": 13.1, "matrix": [[-3, 0, 3], [-3, 0, -3], [-3, -6, -3]], "k_point": [0.23, -0.23, -0.25]}, "large": {"atoms": 512, "nearest_image_Å": 17.4}}}, "run_times": ["search of many r²SCAN relaxations, four at a time, in the small cell, 9 runs (90 atoms): 273 to 1,039 s each on 16 vCPUs (AMD EPYC).", "r²SCAN relaxation, in the main cell, 20 runs: 42 to 294 s each on 8 vCPUs (AMD EPYC).", "HSE06 band edges, in the primitive cell (2 atoms): 6 s on 32 vCPUs (AMD EPYC).", "r²SCAN band edges, in the primitive cell, 2 runs (2 atoms): 4 to 17 s each on 32 vCPUs (AMD EPYC).", "HSE06 relaxation, in the main cell, 8 runs: 5 to 17 s each on one H100.", "r²SCAN single point, in the main cell on 2×2×2 k-points, 17 runs: 58 to 222 s each on 16 vCPUs (AMD EPYC).", "r²SCAN single point, in the main cell, 7 runs: 33 to 86 s each on 8 vCPUs (AMD EPYC).", "r²SCAN relaxation, in the large cell, 6 runs: 6 to 11 s each on one H100."]}